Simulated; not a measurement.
{"formula": "TiTe2", "space_group": "P-3m1", "property": "surface energy and work function", "of": {"face": "(0 0 0 1)", "termination": "Te, with Ti at 1.70 Å beneath it as cut"}, "method": {"name": "r²SCAN+rVV10 on a slab", "program": "dft", "known_error": "In our r²SCAN tests, work functions were 0.2 eV too low on average and up to 0.7 (37 faces of 16 crystals), and five elements' mean surface energies within 21% of measurement; compounds' are untested."}, "notes": ["The surface stress is rough: in our test on one face of a metal, it went from 0.8 to 1.9 N/m with the mesh and the thickness.", "Layers, chains or molecules can stay where the learned potential left them, with forces under the limit, so the outer atoms' moves are unsure.", "The cut breaks no bond between nearest neighbours.", "The slab is bare and stoichiometric. A learned potential (PET-OMat) chose its cut and starting positions, from which r²SCAN+rVV10 relaxed it. A reconstruction may have been missed, and no other thickness was tried.", "The values leave out spin–orbit coupling."], "caution": "The crystal's structure or ground state is in some doubt; see the notes after the results.", "values": {"surface_energy_J_per_m2": 0.19, "cleavage_energy_meV_per_A2": 23.4, "work_function_eV": 5.03, "tensile_surface_stress_averaged_over_directions_N_per_m": 0.2, "outer_atoms_move_out_from_slab_middle_A": {"Te": 0.04}}, "measured": ["Measured on TiTe2 (1T-CdI2 type, P-3m1): work function 5.5 eV ((001) face, very-low-energy electron diffraction)."], "structure": {"cell": {"a": 3.78, "c": 6.622}, "sites": [["Ti", "1a", 0, 0, 0], ["Te", "2d", "1/3", "2/3", 0.2564]], "relaxed_in": "r²SCAN+rVV10", "starting_structure": "a measured one from the Crystallography Open Database", "slab": {"atoms": 6, "thickness_A": 13.2, "surface_cell": {"a": 3.78, "b": 3.78, "gamma": 120.0}}}, "ground_state": {"method": "r²SCAN+rVV10", "program": "dft", "energy_above_hull_meV_per_atom": 0, "magnetic_order": "none"}, "notes_on_the_results": {"notes": ["The remaining notes are on the crystal's structure and ground state.", "Only estimates put some other structures of this formula higher, so one may still be lower. They rest on stored DFT results in the DFT code's r²SCAN, shifted by a fit to the scale of the DFT code's r²SCAN+rVV10. Only the shift depends on structures that a learned potential relaxed."]}, "run_times": {"this_property": ["The learned potential PET-OMat, screening and relaxations of candidate slabs (at most 112 atoms, 12 faces): 88 s on 16 vCPUs (AMD EPYC).", "r²SCAN+rVV10 relaxation in a fixed cell (6 atoms, 100 k-points, cell with vacuum, 3 steps): 31 s on 4 vCPUs (Intel Xeon).", "r²SCAN+rVV10 single point, 2 runs: 12 s (3 atoms, 2,250 k-points) and 19 s (6 atoms, 225 k-points, cell with vacuum) on 4 vCPUs.", "Together these used 28 vCPU-minutes."]}}